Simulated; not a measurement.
{"formula": "Y6Ga2Al", "space_group": "P-62m", "property": "plasma frequency and Fermi velocity", "method": {"name": "r²SCAN", "program": "The DFT code and BoltzTraP2 26.3.1", "known_error": "In our tests on 28 metals, its plasma frequencies missed the measured ones by 13% in the median and were mostly too high, most of all in the magnets Fe and FeSn, at 1.7 and 2.6 times the measured."}, "notes": ["BoltzTraP2 interpolated the bands from 80 irreducible k-points. The sums over the Fermi surface are at 300 K, without spin–orbit coupling. The plasma frequency is Drude's, unscreened. All electrons are taken to have one mean free path λ, which isn't calculated. Correlations that make electrons heavier are left out.", "These are the figures of the magnetic order that is given, and can change much with that order.", "The remaining notes are on the crystal's structure and ground state.", "r²SCAN can give a metal moments that are too large, or that the real one lacks, and can choose the wrong order."], "caution": "The crystal's structure or ground state is in some doubt; see the notes after the results.", "structure": {"cell": {"a": 8.055, "c": 4.349}, "sites": [["Y", "3f", 0.2643, 0, 0], ["Y", "3g", 0.5938, 0, 0.5], ["Ga", "2c", "1/3", "2/3", 0], ["Al", "1b", 0, 0, 0.5]], "relaxed_in": "r²SCAN", "starting_structure": "a calculated one from the Alexandria database"}, "values": {"plasma_frequency_eV": 2.06, "rms_fermi_velocity_1e5_m_per_s": 2.79, "resistivity_times_mean_free_path_1e-16_ohm_m2": 35.9, "lowest_plasma_frequency_eV": 1.72, "highest_plasma_frequency_eV": 2.61, "resistivity_times_mean_free_path_along_best_axis_1e-16_ohm_m2": 21.6, "resistivity_times_mean_free_path_along_worst_axis_1e-16_ohm_m2": 53.8, "spin_polarisation_of_current_percent": 41}, "ground_state": {"method": "r²SCAN", "program": "dft", "energy_above_hull_meV_per_atom": 42, "magnetic_order": "ferromagnetic"}, "notes_on_the_results": {"notes": ["The plasma frequency is 1.72 eV in the ab plane and 2.61 along c, with a root mean square of 2.06.", "The resistivity times λ is 53.8 × 10⁻¹⁶ Ω m² in the ab plane and 21.6 along c, with a harmonic mean of 35.9.", "The mean plasma frequency is 1.73 eV for the majority spin and 1.12 eV for the minority spin, which add in squares. In these sums the two spins have 0.47 and 0.10 states per eV and atom, with root-mean-square velocities of 2.57 and 3.66 × 10⁵ m/s. With one relaxation time, the current's spin polarisation is 41%, in favour of the majority spin.", "The remaining notes are on the crystal's structure and ground state.", "The crystal lies 42 meV per atom above another structure of this formula, one from Alexandria in space group Immm."]}, "run_times": {"this_property": ["r²SCAN single point with band energies, 3 runs (9 atoms, 432 k-points, spin-polarised): from 17 s (bands at 42 k-points) to 62 s (bands at 320 k-points) on 16 vCPUs, summing to 1.8 min.", "BoltzTraP2, band interpolation and Boltzmann transport, 2 runs (9 atoms, 15 bands): 4 s (42 irreducible k-points) and 4 s (80 irreducible k-points) on 4 vCPUs (AMD EPYC).", "Together these used 29 vCPU-minutes."]}}